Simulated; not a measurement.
{"formula": "Si2C3H6Cl4", "space_group": "P-1", "property": "orbital make-up of the electronic states", "method": {"name": "r²SCAN+rVV10, with Löwdin's projections of the states", "program": "our DFT code", "known_error": "In our tests on 61 crystals, our DFT code and VASP agreed within 0.05 eV on a centre and 1 point on a share nine times in ten, but another choice of orbitals often changes a share by 10 to 60% of itself, and typically moves a centre by 0.1 eV, or by 0.3 for an early metal's d and 0.7 for a metal's p."}, "notes": ["Our DFT code projects the states on free atoms' orbitals, made orthogonal by Löwdin's method, and our own script averages over energy, so counts and shares are approximate.", "A shell's centre is the mean energy of the middle 80% of its filled states, over all its element's atoms, and its marks are the means around their 10% and 90% points. Its count includes its share of the bonds, so a formally empty shell has one too.", "Energies are from the valence-band top, and states are counted down to −12 eV, or −17 for Si 3p, C 2p and Cl 3p. A shell may have gaps between its marks, so its centre is a mean and needn't be a level. Weight in a distant band can pull a mark far out, and the centre too.", "The shares of the highest filled and the lowest empty state are means over any states that are degenerate with them. Those within 0.3 eV can differ, since a flatter band nearby can outweigh that state.", "The remaining notes are on the crystal's structure and ground state.", "In a crystal of molecules, the gap in r²SCAN+rVV10 was typically 35 to 45% narrower than by G₀W₀ in our tests."], "caution": "Some of these results are doubtful; see the notes after them.", "structure": {"cell": {"a": 6.633, "b": 8.795, "c": 9.048, "alpha": 82.83, "beta": 67.77, "gamma": 70.48}, "sites": [["Si", "2i", 0.0865, 0.4718, 0.1546], ["Si", "2i", 0.1819, 0.154, 0.7578], ["C", "2i", -0.0104, 0.1115, 0.6773], ["C", "2i", 0.0504, 0.321, 0.9073], ["C", "2i", 0.2212, 0.3282, 0.984], ["H", "2i", 0.062, 0.7915, 0.4014], ["H", "2i", 0.0944, 0.7112, 0.0003], ["H", "2i", 0.1643, 0.9012, 0.2262], ["H", "2i", 0.0781, -0.0009, 0.6093], ["H", "2i", 0.2943, 0.2091, 0.0288], ["H", "2i", 0.3655, 0.3616, 0.8947], ["Cl", "2i", 0.1558, 0.6147, 0.6724], ["Cl", "2i", 0.3279, 0.4713, 0.2442], ["Cl", "2i", 0.3219, 0.9474, 0.8695], ["Cl", "2i", 0.4551, 0.2, 0.576]], "relaxed_in": "r²SCAN+rVV10", "starting_structure": "a measured one from the Crystallography Open Database"}, "values": {"filled_shells": {"Si 3p": {"electrons_per_atom": 1.9, "centre_eV": null, "lower_mark_eV": null, "upper_mark_eV": -1.8}, "C 2p": {"electrons_per_atom": 3.6, "centre_eV": -3.62, "lower_mark_eV": null, "upper_mark_eV": -1.0}, "H 1s": {"electrons_per_atom": 0.7, "centre_eV": -5.24, "lower_mark_eV": -11.5, "upper_mark_eV": -2.1}, "Cl 3p": {"electrons_per_atom": 5.4, "centre_eV": -2.29, "lower_mark_eV": -4.9, "upper_mark_eV": -1.1}}, "shares_within_0.3_eV_of_the_valence_band_top_percent": {"C 2p": 53, "Cl 3p": 22, "Si 3p": 13, "H 1s": 7, "the rest": 5}, "shares_within_0.3_eV_of_the_conduction_band_bottom_percent": {"Si 3p": 38, "Cl 3p": 15, "H 1s": 7, "C 2p": 4, "the rest": 35}, "shares_of_the_highest_filled_state_percent": {"C 2p": 53, "Cl 3p": 24, "Si 3p": 13, "H 1s": 6, "the rest": 4}, "shares_of_the_lowest_empty_state_percent": {"Si 3p": 22, "H 1s": 14, "Cl 3p": 14, "C 2p": 3, "the rest": 47}}, "ground_state": {"method": "r²SCAN+rVV10", "program": "our DFT code", "energy_above_hull_meV_per_atom": 28, "magnetic_order": "none"}, "notes_on_the_results": {"notes": ["Part of Si 3p lies far down, among the s bands, which pull its lower mark down to −14.9 eV, and can pull its centre too, which comes out at −6.47 eV, so neither is given as a value.", "Part of C 2p lies far down, among the s bands, which pull its lower mark down to −7.0 eV, so that isn't given as a value.", "The rest of the states lies in shells that aren't named, such as most elements' outer s, or in no orbital, as between the atoms. At the lowest empty state it is so large that the named shells are a poor description."]}, "run_times": {"this_property": ["Our DFT code, r²SCAN+rVV10 single point with density of states (30 atoms, 45 k-points, 490-point k-mesh for the density of states): 56 s on 16 vCPUs (AMD EPYC)."]}}